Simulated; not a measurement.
{"what": "One Xe atom of 6.8 eV hits bare Pt(111), at 45° from the normal, as an ion from a plasma would", "aimed_at": "point 5 of an evenly scattered sequence, travelling at 269° from the x axis", "series": "Other records change one of the energy, the projectile, the angle, the aim and the surface.", "method": "Born–Oppenheimer dynamics on r²SCAN forces from plane-wave PAW DFT in VASP, at a cutoff of 400 eV, with the PAW files Pt and Xe_GW, the Γ point, Gaussian smearing of 0.2 eV and no dipole correction. Our script moved the atoms by velocity Verlet, with a varying time step. The slab was relaxed in r²SCAN, to forces of 0.02 eV/Å, and starts at rest, with no thermal or zero-point motion. The Xe arrives as a neutral atom with 6.8 eV far from the surface, and stands for an ion that has been neutralised on its way in. The atoms at the slab's back are on weak springs, with friction and a mass of at least 16 daltons, so that they take up the shock as a deep solid would. Atoms over 5.5 Å to the side of the first contact have a weaker friction, which takes up what would have spread sideways, unless the projectile has touched them or they're off their sites. Spin-polarised states are tried as atoms come loose, but only for H and for those with two or more unpaired electrons when free, and not always for fast ones, which can be taken out from 1 Å beyond a bond's length. If a trial's state is lower, and the atom or group that gains the moment is loose, that gets the difference back as motion, having been pulled back by too high a state. Otherwise the difference is lost. Whatever comes clear of the slab is taken out of the cell, and its energy is corrected for the rest of its way by calculating it and the slab apart. The run ends 60 fs after the last atom had 1 eV or was on its way out, or at a limit of time or steps. It goes on for up to 510 fs after the hardest collision while a halogen, or a projectile heavier than He, is driven in and most of the energy is potential, since it may then rebound. If a bond has changed, an atom other than H is over 2 Å from its place, or the slab has gained or lost an atom, it's then relaxed with its back held, which is a sudden quench.", "surface": "The slab was cut from the bulk crystal, with 5 atomic layers. The lowest 2 are held at the bulk's places. For this impact it was repeated sideways, to 2.33 times the area. The cell is Pt₁₄₀, over 187 Å², and 9.0 Å thick. Here only 28 atoms count as its back, and the rest are free.", "known_errors": "This is one trajectory, and no yield or mean. The first collision changes smoothly with the aim and the energy, but what leaves and what damage stays can change wholly with a shift of a few tenths of an Å, as a real surface's vibrations would bring. The surface is undamaged, where one under a plasma is soon disordered. The electrons stay in their ground state, so an ion's neutralisation energy and any heating of the electrons are left out. The usual cells' sizes and frictions were tested with the learned potential NEP89 and a ZBL repulsion, on 780 impacts of Ar at 25 to 75 eV on 13 surfaces, against cells of about 800 to 1,500 atoms, which for the amorphous ones were wider but no deeper. The projectile's fate was the same in 97%, and the energy that it kept differed by a mean 0.4% of the impact's. Where either cell lost an atom off its top, both lost as many in about 70%. The counts of broken bonds differed by 28% of their mean. In r²SCAN this method passed our check against measured scattering and trapping of noble gases on Pt and W, which doesn't test damage or sputtering. For Xe of 4 to 14 eV on Pt(111), the 89 of 96 trajectories that left at the measured angles lost a mean 47% of their energy, against 53% measured at 800 K (Rettner, Barker and Bethune, Phys. Rev. Lett. 67, 2183 (1991), read off a later replot). Their mean error was 11% of the loss, and 34% of its larger changes, of which 94% had the right sign. That met the mark that we had set beforehand. Of He atoms of 8, 15 and 25 eV on W(100), in a narrower cell of 64 atoms with the c(2×2) reconstruction, 0 of 32, 4 of 32, 9 of 32 weren't reflected, which a thin slab and a short run overstate, against 1%, 6%, 20% measured (van Gorkum and Kornelsen, Radiat. Eff. 52, 25 (1980)). That met the mark that we had set beforehand.", "depths": "Depths count down from the host's top, which is the highest atom of its own elements in the slab at rest, outside any loose molecule, and are negative above that. Bonds are judged by distance.", "first_atoms_near_the_line_of_flight_in_r²SCAN": [{"atom": "Pt", "depth_Å": 0.0, "off_the_line_by_Å": 1.53, "bonded_to": "9 Pt", "its_shortest_bond_Å": 2.77, "Bader_charge_e": -0.05}, {"atom": "Pt", "depth_Å": 0.0, "off_the_line_by_Å": 1.54, "bonded_to": "9 Pt", "its_shortest_bond_Å": 2.77, "Bader_charge_e": -0.05}, {"atom": "Pt", "depth_Å": 0.0, "off_the_line_by_Å": 1.14, "bonded_to": "9 Pt", "its_shortest_bond_Å": 2.77, "Bader_charge_e": -0.05}, {"atom": "Pt", "depth_Å": 2.33, "off_the_line_by_Å": 1.93, "bonded_to": "12 Pt", "its_shortest_bond_Å": 2.77, "Bader_charge_e": 0.04}], "outcome_in_r²SCAN": "The Xe is reflected, and keeps 4.09 eV (60.1% of its energy). Nothing else leaves within 424 fs. No bond is left broken or new.", "the_trajectory_in_r²SCAN": {"fs": 424, "steps": 86, "the_projectile's_greatest_depth_Å": -1.89, "its_closest_approaches_Å": {"Pt": 2.21}, "what_came_clear": [{"what": "Xe", "through": "the top", "clear_after_fs": 364, "kinetic_energy_far_away_eV": 4.09, "degrees_from_the_normal": 57, "turned_by_degrees": 79, "cost_of_the_rest_of_its_way_when_taken_out_eV": 0.04}], "greatest_kinetic_energy_of_one_of_the_slab's_atoms_eV": {"Pt": {"in_the_trajectory": 1.22, "from_a_head-on_collision_of_two_free_atoms": 6.54}}, "where_the_energy_is_at_the_end_eV": {"the_motion_of_all_that_left": 4.09, "the_motion_of_all_that_stayed": 0.79, "potential_energy": 1.08, "taken_up_by_friction": 0.83, "lost_by_the_total's_error": 0.01}, "some_steps": {"columns": ["fs", "the projectile's depth, Å", "its kinetic energy, eV", "its nearest atom, Å", "the slab's kinetic energy, eV", "the potential energy, eV"], "rows": [[1.3, -4.38, 6.86, "Pt 4.46", 0.0, -0.06], [24.0, -3.87, 6.89, "Pt 4.01", 0.0, -0.1], [44.4, -3.4, 6.91, "Pt 3.68", 0.0, -0.11], [64.9, -2.94, 6.8, "Pt 3.28", 0.0, -0.01], [85.6, -2.49, 6.4, "Pt 2.73", 0.01, 0.38], [107.6, -2.08, 4.88, "Pt 2.29", 0.14, 1.77], [117.6, -1.95, 3.87, "Pt 2.21", 0.47, 2.47], [134.5, -1.89, 3.5, "Pt 2.36", 1.34, 1.93], [190.3, -2.29, 3.96, "Pt 2.76", 1.12, 1.68], [243.3, -2.98, 4.19, "Pt 3.52", 0.87, 1.63], [295.6, -3.71, 4.19, "Pt 3.83", 0.98, 1.41], [348.1, -4.42, 4.14, "Pt 4.53", 1.35, 0.85], [393.9, null, null, null, 1.12, 0.91]]}}, "the_hardest_collision": {"about": "The step with the greatest force on the projectile, before anything had left. Its potential energy counts from the slab at rest and the projectile far away, and is a single point in each method on r²SCAN's structures. ", "fs": 117.6, "depth_Å": -1.95, "nearest_atom": "Pt", "distance_Å": 2.21, "r²SCAN_force_eV_per_Å": 9.5, "the_projectile's_kinetic_energy_eV": 3.87, "potential_energy_eV": {"r²SCAN": 2.47, "r²SCAN+rVV10": 2.15, "PBEsol": 1.95, "RPBE": 3.25}, "the_methods'_spread": "1.30 eV, which is 19% of the impact's energy", "potential_energy_in_tests_eV": {"r²SCAN with more k-points": 2.51}}, "starting_structure": {"about": "36 atoms at and beneath the first contact, relaxed in r²SCAN. All places are in Cartesian Å, with x and y from the aim, and z from the host's top. The line of flight crosses x = y = 0 at z = 2.00.", "cell": [[14.422, 2.776, 0.0], [-9.615, 11.102, 0.0], [0.0, 0.0, 23.0]], "atoms": ["Pt -1.55 1.16 0.00", "Pt -1.55 -1.62 0.00", "Pt 3.26 1.16 0.00", "Pt 0.85 -3.00 0.00", "Pt -3.95 -0.23 0.00", "Pt -3.95 2.55 0.00", "Pt 3.26 3.93 0.00", "Pt 0.85 5.32 0.00", "Pt 5.66 -0.23 0.00", "Pt 5.66 2.55 0.00", "Pt 0.85 -0.23 0.00", "Pt 0.85 2.55 0.00", "Pt -1.55 3.93 0.00", "Pt 3.26 -1.62 0.00", "Pt -1.55 -4.39 0.00", "Pt -3.95 -3.01 0.00", "Pt 0.05 1.16 -2.33", "Pt 0.06 -1.61 -2.33", "Pt -2.35 -0.23 -2.33", "Pt 2.46 -0.23 -2.33", "Pt -2.35 2.55 -2.33", "Pt 2.46 2.55 -2.33", "Pt 0.06 3.94 -2.33", "Pt -2.35 -3.00 -2.33", "Pt 2.46 -3.00 -2.33", "Pt -4.75 1.16 -2.33", "Pt 4.86 1.16 -2.33", "Pt -2.35 5.32 -2.33", "Pt 2.46 5.33 -2.33", "Pt 0.05 -4.39 -2.33", "Pt -0.75 -0.22 -4.62", "Pt 1.66 1.16 -4.62", "Pt -0.75 2.55 -4.62", "Pt 1.66 -1.61 -4.62", "Pt -3.15 1.16 -4.62", "Pt 1.66 3.94 -4.62"]}, "run_times": ["r²SCAN relaxation in VASP (140 atoms): 4,048 s on 32 vCPUs (AMD EPYC).", "single points of a free atom or molecule in VASP, in several spin states (r²SCAN) (1 atoms): 139 s on 16 vCPUs (AMD EPYC).", "a leg of a r²SCAN trajectory in VASP (141 atoms): 6,063 s on 32 vCPUs (AMD EPYC).", "single points in VASP (r²SCAN, r²SCAN+rVV10, PBEsol, RPBE), 2 runs (140 to 141 atoms): 1,139 to 1,424 s each on 32 vCPUs (Intel Xeon).", "single points of a free atom or molecule in VASP, in several spin states (r²SCAN, r²SCAN+rVV10, PBEsol, RPBE) (1 atoms): 111 s on 16 vCPUs (AMD EPYC).", "r²SCAN single point in VASP, with Bader's charges by critic2 (140 atoms): 1,088 s on 32 vCPUs (Intel Xeon).", "single point in VASP (r²SCAN), 2 runs (140 to 141 atoms): 2,021 to 3,274 s each on 32 vCPUs (AMD EPYC, Intel Xeon)."]}